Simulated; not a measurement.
{"formula": "Sn4BiSb5", "space_group": "I4/mmm", "property": "plasma frequency and Fermi velocity", "method": {"name": "r²SCAN+rVV10", "program": "The DFT code and BoltzTraP2 26.3.1", "known_error": "In our tests on 28 metals, its plasma frequencies missed the measured ones by 13% in the median and were mostly too high, most of all in the magnets Fe and FeSn, at 1.7 and 2.6 times the measured."}, "notes": ["The sums over the Fermi surface are at 300 K, without spin–orbit coupling. The plasma frequency is Drude's, unscreened. All electrons are taken to have one mean free path λ, which isn't calculated. Correlations that make electrons heavier are left out."], "caution": "Some of these results are doubtful; see the notes after them.", "values": {"plasma_frequency_eV": 7.65, "rms_fermi_velocity_1e5_m_per_s": 12.8, "resistivity_times_mean_free_path_1e-16_ohm_m2": 11.6, "lowest_plasma_frequency_eV": 7.42, "highest_plasma_frequency_eV": 8.09, "resistivity_times_mean_free_path_along_best_axis_1e-16_ohm_m2": 11.3, "resistivity_times_mean_free_path_along_worst_axis_1e-16_ohm_m2": 11.8}, "structure": {"cell": {"a": 4.36, "c": 30.605}, "sites": [["Sn", "4e", 0, 0, 0.2009], ["Sn", "4e", 0, 0, 0.3999], ["Bi", "2a", 0, 0, 0], ["Sb", "2b", 0, 0, 0.5], ["Sb", "4e", 0, 0, 0.1022], ["Sb", "4e", 0, 0, 0.3003]], "relaxed_in": "r²SCAN+rVV10", "starting_structure": "a calculated one from the Alexandria database"}, "ground_state": {"method": "r²SCAN+rVV10", "program": "dft", "energy_above_hull_meV_per_atom": 21, "magnetic_order": "none"}, "notes_on_the_results": {"notes": ["The plasma frequency is 7.42 eV in the ab plane and 8.09 along c, with a root mean square of 7.65. On their own k-mesh, these sums have 0.39 states per eV and atom at the Fermi level.", "The resistivity times λ is 11.8 × 10⁻¹⁶ Ω m² in the ab plane and 11.3 along c, with a harmonic mean of 11.6.", "A check of the slopes at some points suggests that the interpolation makes the plasma frequency about 3% too low."]}, "run_times": {"this_property": ["r²SCAN+rVV10 single point with band energies, 18 runs (10 atoms, 243 k-points): from 8 s (bands at 35 k-points) to 62 s (bands at 1,570 k-points) on 16 vCPUs (AMD EPYC), summing to 9.9 min.", "BoltzTraP2, band interpolation and Boltzmann transport, 6 runs (10 atoms): from 10 s (7 bands, 35 irreducible k-points) to 93 s (8 bands, 3,139 irreducible k-points) on 4 vCPUs (AMD EPYC), summing to 3.0 min.", "BoltzTraP2, band interpolation and Boltzmann transport (10 atoms, 8 bands, 8,514 irreducible k-points): 7.8 min on 32 vCPUs (AMD EPYC).", "Together these used 7.0 vCPU-hours."]}}